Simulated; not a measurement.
{"property": "capture of carriers at a defect's level", "host": "germanium", "formula": "Ge", "space_group": "Fd-3m", "defect": "N on a site of Ge next to an interstitial O", "symbol": "N_Ge–O_i", "level": "(+1/0)", "series": ["Capture at the levels of N_Ge–O_i in germanium", "Capture at the (+1/0) level of N_Ge in germanium, alone and with a neighbouring defect", "Capture at the (+1/0) level of O_i in germanium, alone and with a neighbouring defect"], "method": "Every value is calculated by DFT, and not measured, in our plane-wave PAW DFT code. Each is under its method's name: the screened hybrid HSE06; DD-r²SCAN, which is r²SCAN with a share of 1/ε∞ = 0.065 of unscreened exact exchange; the middle-range hybrid HISS; or plain r²SCAN, whose gap is too narrow. The cell has 216 sites, on the measured lattice (at 298 K, doi:10.1107/S0021889875010965), with a shifted 2×2×2 k-mesh and smooth cutoffs centred on 510 eV (HSE06 and HISS) and 540 eV (DD-r²SCAN and r²SCAN). The defect's runs and the band edges take large frozen cores for Ge. Each charge's start came from a search of many sites, shapes and spins in r²SCAN and HSE06, on an earlier build. HSE06 relaxed those starts. To find two states that a downhill path joins, one charge's structure is then given the other charge and relaxed. Each method relaxed both states at those spins, and followed each along the line through the minima, with closed shells kept unpolarised. Lower electronic states were searched for at both minima's structures, and not at the other points. The points take a looser SCF tolerance than the default, which moved a test's energy by under 0.2 meV. Where the carrier leaves its orbital on the defect, the difference of the two curves is extended as a straight line. Levels have Kumagai and Oba's correction (Phys. Rev. B 89, 195205), and count from that method's own band edges. Cross-sections follow Alkauskas, Yan and Van de Walle (Phys. Rev. B 90, 075202), on each method's anharmonic curves. All take HSE06's electron–phonon coupling with the bands within 26 meV of the edge, uncorrected for the cell's charge, and a point charge's Sommerfeld factor at HSE06's harmonic mean mass. That analysis is by our own code. There is no spin–orbit coupling, dispersion term, vibrational entropy or narrowing of the gap by vibrations.", "lab_check": {"result": "This kind missed most of the marks that were set before it was compared with measurements. Only its levels passed. The figures are HSE06's, mostly for Si, Ge and GaN, and no gate oxide or silicon nitride was checked.", "levels": "Passed in HSE06 and DD-r²SCAN, and missed in the other two. 55 of 57 were found, and missed by 0.13 eV on average (10% of the gap), and by up to 0.67. DD-r²SCAN's missed by 0.13, HISS's by 0.18 and r²SCAN's by 0.28. Differences within a host missed by 0.14 eV, which is 90% of their mean size, though those over 0.2 eV had the right sign in 93% of pairs. The only three in oxides (Ga₂O₃ and ZnO) were all about 0.4 eV too shallow (34 to 71% of their depth). HSE06's gaps of GaN and AlN are 8% too narrow, and the other hybrids' 5 to 16% too wide. Oxides' gaps may be further off.", "relaxation_energies": "Missed. 20 were too large by 0.17 eV on average (53% of the measured mean), as an offset and not a factor, and the other hybrids' were larger still. In GaN about 0.07 eV of that comes from how the measured ones are defined. Changes within a host were good to 28%, and those over 0.1 eV had the right sign in 96% of pairs. Ten phonon energies were 37% too low, largely as they leave out the ions beyond the cell.", "light": "Missed. All 16 energies were too low, by 0.45 eV on average (17%; DD-r²SCAN's missed by 12% and HISS's by 11%) and by up to 1.3 in ZnO, though changes over 0.2 eV within a host all had the right sign. Ten widths in GaN were within 11% on average, but their order was unreliable.", "cross_sections": "Missed badly. 30 of 44 got a value. The 16 that release under three times their relaxation energy were off by a median factor of 10, and by up to 10⁵. The other 14 were off by a median factor of about 6,000, and by up to 10¹⁰ or more, nearly all too low, as were all 7 at attractive centres.", "barriers": "Missed. The cross-sections' own had a value for only 11, which missed by 0.02 eV on average, or as much as their size. Of the 16 classical barriers on the curves, 8 were under 0.1 eV, and the rest were 0.12 to 2.3 eV. So a high barrier or a small cross-section here doesn't show that the real capture is slow."}, "known_error": "A random sample, of 69 levels of 25 defects, was repeated in HSE06 in a cell about twice as large, at one k-point. In gaps over 2 eV the levels moved by 0.3% of the gap on average, the relaxation energies by 1.5% of their mean and the barriers by 5% of theirs. In narrower gaps those were 1.3%, 7% and 27%, the last mostly in a few cases. Cross-sections typically moved under twofold, but at worst by over 10⁵ (in Ge). By the later, fuller set of those repeats, about one in nine distances between the minima, and one in seven Huang–Rhys factors, moved by 10% or more. Searching 26 crossings in all coordinates changed their barriers by about 20% of their mean, and lowered 5 by over 0.1 eV. In a small cell, VASP's HSE06 repeated 172 sums of the two relaxation energies to 0.3% of their mean in the wider gaps, and to 0.5% in the narrower. In one more it ended in another electronic state, and was 55% higher. A barrier that rests on an extended curve is rough. Searching 61 defects again, with three times the random moves, found a lower state at 7 of their 183 stable charges (4%).", "definitions": "Q is the mass-weighted distance along the straight line from the higher charge's minimum (x = 0) to the lower's (x = 1). A charge's relaxation energy is its energy at the other's structure above its own minimum. Its phonon energy is from the cell's curvature along Q about that minimum, and its Huang–Rhys factor counts the phonons in its relaxation. A barrier on the curves is the least classical energy at which the two states meet, with the carrier at its band's edge. Tunnelling or a crossing off the line can make a real activation energy far lower, and a repulsive centre's field adds to it. Marcus's is (released − λ)²/4λ, for the mean relaxation energy λ, where the two are within twofold. A capture is inverted if it releases more than the final charge's relaxation energy. Light's energies are vertical ones, between the level and that band's edge. They're given where they lie in the gap and both charges keep the carrier on the defect, and don't show that it glows. A width is at half height, for a Gaussian. It takes one vibration along the line for all those in the cell, and so is narrower than they would give wherever soft and stiff ones both take part. A cross-section is for direct capture by many phonons alone, into one final structure, and is the coefficient over √(3kT/m), with the density-of-states mass. It leaves out capture through excited or hydrogen-like states, other vibrations, Auger capture and light, so a real one can be far larger. The carrier is taken to be in its band, though many oxides trap holes by themselves. A host's atom between the sites, with an empty site beside it, has sometimes just swung aside by about 1 Å, with its bonds whole. A small v is a vacancy.", "notes_with_values_in_HSE06_unless_they_name_another_method": ["Some of these results are doubtful; see the notes after them."], "band_gap_eV": {"HSE06": 0.79, "DD-r²SCAN": 0.7, "HISS": 1.06, "r²SCAN": 0.45}, "level_above_valence_band_eV": {"HSE06": 0.26, "DD-r²SCAN": 0.13, "HISS": 0.24, "r²SCAN": 0.04}, "distance_between_the_minima_u½Å": {"HSE06": 5.89, "DD-r²SCAN": 5.86, "HISS": 6.63, "r²SCAN": 5.53}, "longest_move_of_an_atom_Å": {"HSE06": 0.54, "DD-r²SCAN": 0.55, "HISS": 0.61, "r²SCAN": 0.52}, "states": [{"charge": 1, "net_spin_μB": 0, "structure_in_HSE06": "One O lies between the sites, with 2 Ge at 1.74 to 1.80 Å. One N lies on a 4-fold site of Ge, with 4 Ge at 2.03 to 2.14 Å. Those two atoms are 2.68 Å apart. Of the host's other atoms, these have drawn apart: Ge–Ge from 2.45 to 3.33 Å.", "relaxation_energy_eV": {"HSE06": 0.43, "DD-r²SCAN": 0.34, "HISS": 0.39, "r²SCAN": 0.29}, "phonon_energy_meV": {"HSE06": 20, "DD-r²SCAN": 19, "HISS": 20, "r²SCAN": 18}, "Huang_Rhys_factor": {"HSE06": 21.0, "DD-r²SCAN": 18.0, "HISS": 19.0, "r²SCAN": 16.0}}, {"charge": 0, "net_spin_μB": 1, "structure_in_HSE06": "One O lies between the sites, with 2 Ge at 1.75 to 1.79 Å. One N lies 0.63 Å from a 4-fold site of Ge, with 3 Ge at 1.91 to 1.96 Å. Those two atoms are 2.71 Å apart. Of the host's other atoms, these have drawn apart: Ge–Ge from 2.45 to 3.32 Å.", "relaxation_energy_eV": {"HSE06": 0.18, "DD-r²SCAN": 0.2, "HISS": 0.43, "r²SCAN": 0.12}, "phonon_energy_meV": {"HSE06": 11, "DD-r²SCAN": 11, "HISS": 13, "r²SCAN": 11}, "Huang_Rhys_factor": {"HSE06": 16.0, "DD-r²SCAN": 18.0, "HISS": 33.0, "r²SCAN": 12.0}}], "electron_capture": {"reaction": "N_Ge–O_i(+1) + e⁻ → N_Ge–O_i(0)", "centre": "attractive", "energy_released_eV": {"HSE06": 0.54, "DD-r²SCAN": 0.58, "HISS": 0.82, "r²SCAN": 0.4}, "barrier_on_the_curves_eV": {"HSE06": "not found, as the level stops moving", "DD-r²SCAN": "not found, as the level stops moving", "HISS": "not found, as the level stops moving", "r²SCAN": "not found, as the level stops moving"}, "Marcus's_barrier_eV": {"DD-r²SCAN": 0.09, "HISS": 0.1}, "emitted_light_eV": {"HSE06": 0.36, "DD-r²SCAN": 0.38, "HISS": 0.39, "r²SCAN": 0.28}, "no_cross_section": "The curves give none."}, "hole_capture": {"reaction": "N_Ge–O_i(0) + h⁺ → N_Ge–O_i(+1)", "centre": "neutral", "energy_released_eV": {"HSE06": 0.26, "DD-r²SCAN": 0.13, "HISS": 0.24, "r²SCAN": 0.04}, "barrier_on_the_curves_eV": {"HSE06": 0.04, "DD-r²SCAN": 0.08, "HISS": 0.06, "r²SCAN": 0.09}, "Marcus's_barrier_eV": {"DD-r²SCAN": 0.02, "HISS": 0.02}, "absorbed_light_that_frees_the_carrier_eV": {"HSE06": 0.43, "DD-r²SCAN": 0.33, "HISS": 0.67, "r²SCAN": 0.17}, "direct_multiphonon_cross_section_at_300_K_cm²": {"HSE06": 1.1e-15, "DD-r²SCAN": 2.2e-16, "HISS": 1.1e-15, "r²SCAN": 8.7e-17}, "its_range_among_the_hybrids_in_decades": 0.7, "in_HSE06": {"coupling_eV_per_u½Å": 0.0059, "coupling_taken_at": "N_Ge–O_i(+1)", "Sommerfeld_factor_at_300_K": 1.0, "coefficient_at_300_K_cm³_per_s": 2.2e-08, "cross_section_cm²": {"150 K": 5.6e-16, "450 K": 1.2e-15}, "its_activation_energy_near_300_K_eV": 0.01}}, "agreement_between_methods": {"the_level_lies": {"in the gap's lower half": "HSE06, DD-r²SCAN, HISS and r²SCAN"}, "the_electron's_capture_is": {"inverted": "HSE06, DD-r²SCAN, HISS and r²SCAN"}, "the_hole's_capture_is": {"not inverted": "HSE06, DD-r²SCAN, HISS and r²SCAN"}, "range_of_λ_among_the_hybrids_as_percent_of_its_mean": 42}, "atoms_in_HSE06": {"orbital_that_takes_the_carrier": "By Löwdin's projections at x = 0.4 and one k-point, which can make like atoms differ, it has 29% on Ge5 (mostly p) and 11% on N1 (mostly s), and 18% on the half of the atoms that is furthest from the defect.", "bonds_and_near_distances_that_change_most_Å_from_+1_to_0": ["Ge5–N1 2.144 → 3.022", "Ge4–N1 2.144 → 1.965", "Ge3–N1 2.042 → 1.915", "Ge1–N1 2.032 → 1.908", "Ge5–Ge8 2.533 → 2.450", "Ge5–Ge9 2.506 → 2.445"], "columns": "atom | place at x = 0, in Å from the defect's middle | move to x = 1, in Å | moments at x = 0 and 1, in μB", "nearest_atoms": ["N1 | 0.95 0.95 0.02 | -0.29 0.33 0.31 | 0.00 0.09", "O1 | -0.95 -0.95 -0.02 | 0.01 0.05 0.01 | 0.00 0.01", "Ge1 | -0.16 -0.16 1.32 | -0.08 0.10 0.04 | 0.00 0.01", "Ge2 | -2.20 -2.20 -0.34 | 0.05 0.04 0.00 | 0.00 0.00", "Ge3 | 2.13 2.13 1.19 | -0.11 0.10 0.08 | 0.00 0.01", "Ge4 | -0.39 2.04 -1.25 | -0.02 0.06 0.14 | 0.00 0.01", "Ge5 | 2.04 -0.39 -1.25 | 0.15 -0.22 -0.22 | 0.00 0.42", "Ge6 | -0.64 -3.56 -1.58 | 0.03 0.01 -0.01 | 0.00 0.00", "Ge7 | -3.56 -0.64 -1.57 | 0.01 0.01 0.01 | 0.00 0.00", "Ge8 | 0.75 -1.95 -2.78 | 0.06 -0.11 -0.11 | 0.00 0.05", "Ge9 | 3.58 -1.94 -0.02 | 0.06 -0.08 -0.08 | 0.00 0.05"]}, "curves_in_HSE06": {"columns": "x | Q in u½Å | the cell's energy in eV above its own minimum, of N_Ge–O_i(+1) | of N_Ge–O_i(0). Brackets mark a point that the curve leaves out, as one charge's electrons are changing their state there or before it, and a dash one that wasn't obtained.", "points": ["-0.69 | -4.04 | 2.706 | 2.830", "-0.57 | -3.36 | 1.473 | 1.622", "-0.43 | -2.51 | 0.613 | 0.786", "-0.37 | -2.21 | 0.429 | 0.608", "0.00 | 0.00 | 0.000 | 0.179", "0.20 | 1.18 | 0.047 | 0.166", "0.40 | 2.35 | 0.141 | 0.130", "0.60 | 3.53 | 0.245 | 0.069", "0.80 | 4.71 | 0.343 | 0.019", "1.00 | 5.89 | 0.431 | 0.000", "1.56 | 9.15 | 0.710 | 0.170", "2.03 | 11.95 | 1.147 | 0.615", "2.53 | 14.89 | 1.893 | 1.404", "3.06 | 18.00 | 3.042 | 2.612"]}, "host_crystal": {"primitive_cell_Å": ["0.0000 2.8289 -2.8289", "-2.8285 -2.8288 0.0000", "0.0000 2.8289 2.8289"], "supercell_matrix": [[3, 6, 3], [3, 0, 3], [3, 0, -3]], "nearest_image_Å": 17, "means_over_directions_in_HSE06": {"optical_permittivity": 15.36, "static_permittivity": 15.4}, "masses_of_one_band_and_valley_in_HSE06": {"electron": {"density_of_states": 0.21, "harmonic_mean": 0.12}, "hole": {"density_of_states": 0.39, "harmonic_mean": 0.077}}}, "notes_on_the_results": {"notes_with_values_in_HSE06_unless_they_name_another_method": ["In HSE06, DD-r²SCAN, HISS and r²SCAN the level stops moving along the line before it reaches the conduction band. An excited state, which an extended curve may follow, or other motions could still take it there, so this doesn't show that electrons are captured slowly.", "In HSE06, DD-r²SCAN, HISS and r²SCAN the carrier moves to other atoms on the way to the conduction band, and the curves follow it. Its first orbital might still reach the band.", "In HISS an atom moves by over 0.6 Å, so one straight vibration describes the change only roughly.", "In r²SCAN part of the carrier's orbital lies far from the defect's middle, so its values may depend on the cell's size."]}, "run_times": ["HSE06 relaxation and search for lower electronic states in our DFT code, 3 runs (217 atoms): 58 to 92 s each on one H100.", "HSE06 in our DFT code: both charges' relaxations, the points of both curves, and the searches for lower electronic states (217 atoms): 797 s on one H100.", "HSE06 relaxation of the perfect supercell, and band edges in the primitive cell, in our DFT code (216 atoms): 19 s on one H200.", "HSE06 electron–phonon couplings with the band edges in our DFT code (217 atoms): 198 s on one H100.", "DD-r²SCAN in our DFT code: both charges' relaxations, the points of both curves, and the searches for lower electronic states (217 atoms): 1,013 s on one H100.", "DD-r²SCAN relaxation of the perfect supercell, and band edges in the primitive cell, in our DFT code (216 atoms): 22 s on one H200.", "HISS in our DFT code: both charges' relaxations, the points of both curves, and the searches for lower electronic states (217 atoms): 761 s on one H100.", "HISS relaxation of the perfect supercell, and band edges in the primitive cell, in our DFT code (216 atoms): 33 s on one H200.", "r²SCAN in our DFT code: both charges' relaxations, the points of both curves, and the searches for lower electronic states (217 atoms): 7,466 s on 32 vCPUs (AMD EPYC 9755).", "r²SCAN relaxation of the perfect supercell, and band edges in the primitive cell, in our DFT code (216 atoms): 107 s on 32 vCPUs (AMD EPYC)."]}